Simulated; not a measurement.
{"formula": "Na5CuO2(OH)2", "space_group": "Pnma", "property": "spin–orbit splittings at the band edges", "method": {"name": "r²SCAN with spin–orbit coupling", "program": "dft", "known_error": "In our tests on 11 semiconductors with no atom heavier than tellurium, r²SCAN's split-off energies were typically 5% under the measured ones (in Carrier and Wei, arXiv:cond-mat/0403409), while its gaps are usually too narrow, and its spin splittings have had only one test against measurement (Sakano et al., arXiv:1205.3005)."}, "notes": ["The bands, and so the gap, were made self-consistent with spin–orbit coupling, with no atom moved.", "The crystal has an inversion, which with time reversal keeps every level twofold, so no band's spins are split.", "The remaining notes are on the crystal's structure and ground state.", "r²SCAN puts Cu's and Ag's filled d levels too high, so such a compound's gap is typically 0.8 to 1.5 eV too narrow, and can close."], "structure": {"cell": {"a": 5.992, "b": 8.779, "c": 11.879}, "sites": [["Na", "4c", 0.0557, 0.25, 0.0424], ["Na", "4c", 0.4159, 0.25, 0.2295], ["Na", "4c", 0.4243, 0.25, 0.7033], ["Na", "8d", 0.2456, 0.0051, 0.3601], ["Cu", "4c", 0.0023, 0.25, 0.5244], ["O", "4c", 0.195, 0.25, 0.411], ["O", "4c", 0.2701, 0.25, 0.8786], ["O", "8d", 0.133, 0.0473, 0.1728], ["H", "8d", 0.2423, 0.0054, 0.1216]], "relaxed_in": "r²SCAN", "starting_structure": "a measured one from the Crystallography Open Database"}, "values": {"r²SCAN_gap_without_the_coupling_eV": 1.99, "r²SCAN_gap_with_the_coupling_eV": 1.97, "valence_top_at": "Γ", "conduction_bottom_at": "Γ", "valence_spin_splitting_meV": 0, "valence_spin_splitting_coefficient_α_eV_Å": 0, "conduction_spin_splitting_meV": 0, "conduction_spin_splitting_coefficient_α_eV_Å": 0}, "ground_state": {"method": "r²SCAN", "program": "dft", "energy_above_hull_meV_per_atom": 0, "magnetic_order": "none"}, "notes_on_the_results": {"notes": ["Without the coupling, neither edge is a threefold level that lies clear of the other bands, so no split-off energy is given."]}, "run_times": {"this_property": ["r²SCAN+SOC single point with band energies (48 atoms, 16 k-points, with a search for the band edges over many further k-points): 42 s on 16 vCPUs (AMD EPYC)."]}}